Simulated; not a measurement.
{"formula": "MnTiCl6", "space_group": "P-31m", "property": "relaxed structure and formation energy", "method": {"name": "r²SCAN+U+rVV10 (U = 1.7 eV on Mn and 1.4 eV on Ti)", "program": "dft", "known_error": "On oxides and halides with a U in our tests, it missed measured formation enthalpies by 0.03 eV per atom and volumes by 2% on average. Its competing phases and elements may have used any of our builds. Put on one zero, their energies agreed within 0.13 meV per atom in nine of ten, but about one magnetic run in fifty ended in another state."}, "notes": ["The hull is built from a list of measured and predicted phases of these elements, in the same method. Most of those were relaxed by a learned potential and then loosely by DFT, which in a few left the potential's cell as it was.", "The energies of the metals with a U, and of O₂, F₂ and Cl₂, each have a shift that is fitted to measured formation enthalpies.", "The formation energy is relative to Mn's fitted energy, Ti's fitted energy and Cl₂'s fitted energy.", "Our list of phases has no other structure of this formula, so none was compared.", "Its gap is called direct or indirect in the zone of the magnetic cell, which is twice as large as the crystal's primitive cell and folds its bands.", "In our tests on five chlorides and bromides, the gap in r²SCAN with a U was up to 1.5 eV too narrow.", "r²SCAN+U+rVV10 can choose the wrong magnetic order, or give one to a crystal that really has none."], "structure": {"cell": {"a": 6.132, "c": 6.161}, "sites": [["Mn", "1a", 0, 0, 0], ["Ti", "1b", 0, 0, 0.5], ["Cl", "6k", 0.3083, 0, 0.2712]], "relaxed_in": "r²SCAN+U+rVV10 (U = 1.7 eV on Mn and 1.4 eV on Ti)", "before_relaxation": {"source": "a calculated one from the Alexandria database", "space_group": "C2/m", "cell": {"a": 6.751, "b": 11.766, "c": 6.137, "beta": 91.8}, "sites": [["Mn", "2a", 0, 0, 0], ["Ti", "2c", 0, 0, 0.5], ["Cl", "4i", 0.2804, 0, 0.2767], ["Cl", "8j", 0.1412, 0.1395, 0.7353]]}}, "values": {"formation_energy_eV_per_atom": -1.629, "energy_above_hull_meV_per_atom": 62, "band_gap_eV": 1.73, "gap_is_direct": false, "least_direct_gap_eV": 1.76, "density_g_per_cm3": 2.61, "volume_Å3_per_atom": 25.08, "magnetic_order": "antiferromagnetic", "kind_of_order_is_decided_in_this_method": true, "net_moment_μB_per_formula_unit": 0.0, "dimensions_of_bonding": 1, "is_polar": false, "nearest_neighbours_Å": {"Ti–Cl": 2.36, "Mn–Cl": 2.52}, "neighbours": {"Mn": "6 Cl at 2.52 Å and 2 Ti at 3.08 Å [MnCl₆ octahedron, angles 81 to 99°]", "Ti": "6 Cl at 2.36 Å and 2 Mn at 3.08 Å [TiCl₆ octahedron]", "Cl": "1 Ti at 2.36 Å and 1 Mn at 2.52 Å (Ti–Cl–Mn 78°)"}, "lowest_mixture_of_other_formulas": [{"formula": "TiCl4", "space_group": "P2/c", "share_of_atoms": 0.625, "formation_energy_eV_per_atom": -1.724, "structure_is_by_analogy": true}, {"formula": "MnCl2", "space_group": "R-3m", "share_of_atoms": 0.375, "formation_energy_eV_per_atom": -1.635, "structure_is_from": "the Materials Project"}], "energy_above_that_mixture_meV_per_atom": 62}, "notes_on_the_results": {"notes": ["DFT reaches this structure both by itself and after a learned potential has taken the relaxation's first steps. No distortion of lower symmetry was looked for, except any that an order of spins or orbitals brings, so the crystal may be unstable against one.", "The crystal's relaxation began in space group C2/m with 8 atoms in the primitive cell, and ended within 0.03 Å of the higher symmetry of space group P-31m.", "Through its 6 Cl, Mn shares faces with 2 Ti. Through its 6 Cl, Ti shares faces with 2 Mn.", "The strongest bonds, judged by their lengths, form chains, and the shortest contact between those is Cl–Cl at 3.67 Å.", "The TiCl₄ in the mixture lies 19 meV per atom below a measured form, which is in space group P2_1/c (COD 2201249).", "Occupations of the d shells' natural orbitals, out of 1 for each spin, with U = 1.7 eV on Mn and 1.4 eV on Ti: Mn, majority 1.00 × 2, 0.99 × 3 and minority 0.11 × 2, 0.03, 0.02 × 2; Ti, 0.35 × 2, 0.17 × 2, 0.15 in both spins."]}, "run_times": {"relaxation_and_ground_state": ["The learned potential PET-OMat, first guess at the structure, which DFT may not use (8 atoms): 8 s on 4 vCPUs (Intel Xeon).", "r²SCAN+U+rVV10 single point, 7 runs (spin-polarised): from 11 s (8 atoms, 48 k-points, light settings) to 26 s (16 atoms, 24 k-points, light settings) on 4 vCPUs (Intel Xeon), summing to 2.2 min.", "r²SCAN+U+rVV10 single point, 8 runs (spin-polarised, light settings): from 4 s (8 atoms, 150 k-points) to 28 s (16 atoms, 60 k-points) on 16 vCPUs, summing to 99 s.", "r²SCAN+U+rVV10 relaxation, 7 runs (spin-polarised): from 6 s (8 atoms, 32 k-points, 2 steps) to 23 s (16 atoms, 30 k-points, 7 steps) on 16 vCPUs, summing to 87 s.", "r²SCAN+U+rVV10 single point with band energies, 2 runs (16 atoms, 96 k-points, spin-polarised): 14 s (bands at 18 k-points) and 29 s (bands at 39 k-points) on 16 vCPUs (Intel Xeon).", "Together these used 70 vCPU-minutes."]}}